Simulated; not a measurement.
{"formula": "Co3Si", "space_group": "I4/mcm", "property": "Bader charges", "method": {"name": "r²SCAN, with Bader's analysis of the density", "program": "our DFT code", "known_error": "In our tests on over 100 crystals, our DFT code's and VASP's mean charges of an element differed by 0.01 e in the median, and by about 0.3 e at most, in perchlorates, where our DFT code's match a calculation with all the electrons."}, "notes": ["Sites are numbered by element in the order of the structure's list, and are given only where an element's atoms differ by 0.05 e or more.", "A Bader charge is not an oxidation state: in a salt it's usually smaller, and in an alloy it also counts how the atoms share the space.", "Our own script averages the atoms' charges, and gives any maximum of the density on a bond between two like atoms of a non-metal or metalloid to those atoms.", "Electrons between the atoms, as in an electride, count as an atom's unless the density has a maximum there.", "The remaining notes are on the crystal's structure and ground state.", "r²SCAN puts the magnetic metals Cr, Fe and Co too low in energy beside many of their compounds, so one that has been made can seem unstable, most of all where that element is among its competing phases.", "r²SCAN can give a metal moments that are too large, or that the real one lacks, and can choose the wrong order."], "caution": "The crystal's structure or ground state is in some doubt; see the notes after the results.", "values": {"mean_charges_e": {"Co": -0.13, "Si": 0.38}, "charges_of_unlike_sites_e": {"Co1": -0.24, "Co2": -0.07}, "mean_basin_volumes_Å3": {"Co": 10.6, "Si": 10.6}}, "structure": {"cell": {"a": 4.777, "c": 7.423}, "sites": [["Co", "4a", 0, 0, 0.25], ["Co", "8h", 0.213, 0.713, 0], ["Si", "4b", 0, 0.5, 0.25]], "relaxed_in": "r²SCAN", "starting_structure": "a calculated one from the Alexandria database"}, "ground_state": {"method": "r²SCAN", "program": "our DFT code", "energy_above_hull_meV_per_atom": 107, "magnetic_order": "ferrimagnetic", "kind_of_order_is_decided_in_this_method": false}, "notes_on_the_results": {"notes": ["The remaining notes are on the crystal's structure and ground state.", "The crystal lies 107 meV per atom above another structure of this formula, one built by analogy with a form of Fe₃Si, in space group Fm-3m.", "The magnetic order is undecided, since the lowest states are too close to rank with confidence.", "In its magnetic order, a distortion shifts atoms by up to 0.02 Å, which is averaged out in the structure that is given."]}, "run_times": {"this_property": ["Our DFT code, r²SCAN single point with Bader charges (16 atoms, 512 k-points, spin-polarised): 54 s on 16 vCPUs (AMD EPYC)."]}}